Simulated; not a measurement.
{"formula": "CH2CoO3", "space_group": "R-3", "property": "relaxed structure and formation energy", "method": {"name": "r²SCAN+U+rVV10 (U = 2.3 eV on Co)", "program": "dft", "known_error": "On molecular and organic crystals with hydrogen in our tests, none with a Hubbard U, it put 14 formation energies 0.1 eV per atom below their measured enthalpies, and made volumes 5% too small, on average. Its competing phases and elements may have used any of our builds. Put on one zero, their energies agreed within 0.13 meV per atom in nine of ten, but about one magnetic run in fifty ended in another state."}, "notes": ["The hull is built from a list of measured and predicted phases of these elements, in the same method. Most of those were relaxed by a learned potential and then loosely by DFT, which in a few left the potential's cell as it was.", "The energies of the metals with a U, and of O₂, F₂ and Cl₂, each have a shift that is fitted to measured formation enthalpies.", "The formation energy leaves out zero-point energy, which matters with so much hydrogen.", "An organic compound can lie far above the hull and still keep, since its bonds change only over high barriers.", "The groups are judged by their atoms' distances, and leave out bonds to metals.", "A label such as H1 counts that element's sites, in the structure's order.", "The formation energy is relative to Co's fitted energy, H₂ molecules, graphite and O₂'s fitted energy.", "Our list of phases has no other structure of this formula, so none was compared.", "In our tests on oxides, the gap in r²SCAN with a U missed measured ones by 0.5 eV on average, and was about as often too wide as too narrow.", "r²SCAN+U+rVV10 can choose the wrong magnetic order, or give one to a crystal that really has none."], "caution": "Some of these results are doubtful; see the notes after them.", "values": {"formation_energy_eV_per_atom": -1.095, "energy_above_hull_meV_per_atom": 87, "band_gap_eV": 3.39, "gap_is_direct": true, "least_direct_gap_eV": 3.39, "density_g_per_cm3": 2.7, "volume_Å3_per_atom": 10.61, "magnetic_order": "ferrimagnetic", "kind_of_order_is_decided_in_this_method": false, "net_moment_μB_per_formula_unit": 1.0, "covalent_groups_of_non_metals_per_formula_unit": {"CHO2": 1, "OH": 1}, "dimensions_of_bonding": 3, "is_polar": false, "nearest_neighbours_Å": {"H–O": 0.97, "H–C": 1.1, "C–O": 1.25, "Co–O": 2.03}, "neighbours": {"Co": "6 O at 2.03 to 2.15 Å [CoO₆ octahedron, angles 81 to 102°]", "H1": "1 C at 1.10 Å", "H2": "1 O at 0.97 Å, facing 1 O at 1.97 Å (O–H···O 162°)", "C": "1 H at 1.10 Å and 2 O at 1.25 and 1.27 Å (O–C–O 126°)", "O1": "1 C at 1.25 Å and 1 Co at 2.15 Å (C–O–Co 122°)", "O2": "1 H at 0.97 Å and 3 Co (1 at 2.03, 1 at 2.04 and 1 at 2.11 Å)", "O3": "1 C at 1.27 Å and 2 Co at 2.11 and 2.15 Å"}, "shortest_distances_of_other_pairs_Å": {"Co–Co": 2.98}, "lowest_mixture_of_other_formulas": [{"formula": "CoCO3", "space_group": "R-3c", "share_of_atoms": 0.476, "formation_energy_eV_per_atom": -1.506, "structure_is_from": "the Materials Project"}, {"formula": "H2O", "space_group": "R-3", "share_of_atoms": 0.429, "formation_energy_eV_per_atom": -1.085, "structure_is_from": "the Materials Project"}, {"formula": "C", "share_of_atoms": 0.048}, {"formula": "Co", "share_of_atoms": 0.048}], "energy_above_that_mixture_meV_per_atom": 87}, "measured": ["Measured at 295 K: a = 11.698 Å and c = 11.661 Å (Fu et al., Acta Crystallographica E, 2005; COD 2207161). The relaxed volume is 3.2% smaller. In the measured cell, the relaxed fractional coordinates put every atom but H within 0.08 Å of its measured place, and every H within 0.26 Å. A measured place of H is often rough, above all where it was found with X-rays, which hardly see H and put it too near the atom that it is bonded to.", "Measured: volume 10.97 Å³/atom (295 K, diffraction)."], "structure": {"cell": {"a": 11.57, "c": 11.535}, "sites": [["Co", "18f", 0.0579, 0.2121, 0.4127], ["H", "18f", 0.0763, 0.8775, 0.8359], ["H", "18f", 0.0643, 0.2518, 0.6401], ["C", "18f", 0.0045, 0.2276, 0.1589], ["O", "18f", 0.0007, 0.298, 0.0787], ["O", "18f", 0.0484, 0.1761, 0.5924], ["O", "18f", 0.0673, 0.4946, 0.903]], "relaxed_in": "r²SCAN+U+rVV10 (U = 2.3 eV on Co)", "before_relaxation": {"source": "a measured one from the Crystallography Open Database", "space_group": "R-3", "cell": {"a": 11.698, "c": 11.661}, "sites": [["Co", "18f", 0.0583, 0.2113, 0.4134], ["H", "18f", 0.0533, 0.8607, 0.8427], ["H", "18f", 0.0633, 0.2337, 0.6397], ["C", "18f", 0.0077, 0.2321, 0.1608], ["O", "18f", 0.0025, 0.3021, 0.0836], ["O", "18f", 0.0482, 0.1739, 0.5916], ["O", "18f", 0.0647, 0.4925, 0.9052]]}}, "notes_on_the_results": {"notes": ["DFT reaches this structure both by itself and after a learned potential has taken the relaxation's first steps. No distortion of lower symmetry was looked for, except any that an order of spins or orbitals brings, so the crystal may be unstable against one.", "Through its 6 O, Co shares edges with 3 Co, and corners with 2 Co (Co–O–Co 138°). That count leaves out C.", "The relaxed crystal is itself among the listed phases, one from the Materials Project, and the Materials Project or the COD lists a sample in its space group.", "The lowest calculated mixture of competing phases rests on the fitted energy of Co, with which that metal's compounds are usually off by 0.1 eV for each of its atoms, and seldom by over 0.3. Alloys and other metal-rich compounds of Co are left out in r²SCAN+U+rVV10, and one of them might lower the mixture.", "The magnetic order is undecided, since the lowest states are too close to rank with confidence.", "Occupations of the d shells' natural orbitals, out of 1 for each spin, with U = 2.3 eV on Co: Co, majority 1.00 × 4, 0.99 and minority 0.99 × 2, 0.12, 0.11, 0.03.", "The electrons with a U may settle in several states, and this is the lowest that a search found in this cell.", "The band gap is direct, at the zone-boundary point k = (0, 1, 0.5). Both edges of the gap belong to the minority spin. The valence bands are as high at the zone-boundary point k = (0.5, 0.5, 0), to within 0.01 eV. Here k is in the reciprocal axes of the conventional cell."]}, "run_times": {"relaxation_and_ground_state": ["The learned potential PET-OMat, first guess at the structure, which DFT may not use (42 atoms): 10 s on 4 vCPUs (AMD EPYC).", "r²SCAN+U+rVV10 single point, 25 runs: from 7 s (42 atoms, 3×3×3 k-mesh, light settings) to 69 s (84 atoms, 50 k-points, spin-polarised) on 16 vCPUs (AMD EPYC), summing to 9.6 min.", "r²SCAN+U+rVV10 search for the lowest filling of the orbitals, 2 runs (42 atoms, 2×2×2 k-mesh, spin-polarised, light settings): 12 min each on 4 vCPUs (AMD EPYC).", "r²SCAN+U+rVV10 search for the lowest filling of the orbitals (42 atoms, 2×2×2 k-mesh, spin-polarised, light settings): 38 s on 16 vCPUs (AMD EPYC).", "r²SCAN+U+rVV10 relaxation, 2 runs (42 atoms, 3×3×3 k-mesh, spin-polarised): 20 s (7 steps) and 23 s (6 steps) on 16 vCPUs (AMD EPYC).", "r²SCAN+U+rVV10 single point with band energies, 2 runs (42 atoms, 100 k-points, spin-polarised): 51 s (bands at 22 k-points) and 65 s (bands at 70 k-points) on 16 vCPUs (AMD EPYC).", "Together these used 5.0 vCPU-hours."]}}